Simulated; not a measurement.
{"material": "amorphous GeMgO₃ on GaN", "family": "amorphous insulators on GaN and silicon carbide", "design": {"channel": "GaN", "host": "Ge", "guest": "Mg", "share": 0.5, "nitrogen": 0}, "what": "one cell of amorphous GeMgO₃", "formula": "Mg24Ge24O72", "method": "Quenched from the melt with the learned potential PET-MAD, which also gave the vibrations, and relaxed with its cell in r²SCAN (our DFT code). The gap with vibrations is from one snapshot, so its difference from the gap at rest is noisy. A gap is at Γ. It passes over one filled level for every 20 anions, and up to as many empty ones that are spread over fewer than ten atoms. The optical permittivity is from r²SCAN in VASP.", "check_against_measurements": {"summary": "Barriers for holes were compared with 18 photoemission values from three groups, mostly of simple oxides on GaN. A change of insulator within one group's values was 0.63 eV off, against 1.03 eV for predicting no change, but among the metal oxides alone it was hardly better than predicting no change. Barriers for electrons failed the same check (1.6 eV off, no better than no change), and oxynitrides, the interface's own dipole and the other properties are unchecked.", "properties": {"barrier for holes": {"bar": "missed, with an error in a change of 0.63 eV, where 0.5 was allowed and predicting no change gives 1.03", "least_change_taken_as_resolved": "0.65 eV"}}, "failed": {"barrier for electrons": "an error in a change of 1.63 eV, against a bar of 0.50 and 1.60 for predicting no change"}}, "known_limit": "Against 12 measured cases on GaN and SiC, ten of this method's conduction edges were within about 0.8 eV, as often high as low. MgO's was about 3 eV too low, and that of an oxide of Al and Ti 1.5 eV too high. So a change in the barrier for electrons between insulators was no better than predicting none.", "caveats": ["By our own rule, a cell is partly crystallised if its cations' strongest Bragg peak is over half a perfect crystal's. Glassy ones have 0.15 to 0.4 of it, and some lie between.", "The hybrid's gaps of these glasses can miss those of real films by about 2 eV either way. Silica's is 9.9 eV against a measured 8.9 (Afanas'ev and Stesmans, 2000), and MgO's barriers on GaN are 2.3 eV for holes and 0.1 for electrons, against a measured 1.2 and 2.8 (Supardan and colleagues, 2019)."], "quench_ps": 15.0, "partly_crystallised": false, "density_g_cm3": 3.755, "optical_permittivity_zz": 2.877, "gap_ev": {"r2scan": 3.221, "hse06": 4.378, "dielectric_dependent_pbe0": 6.13, "dielectric_dependent_pbe0_with_vibrations": 6.003}, "cations": {"Ge": {"anions_around": 4.167, "median_bond_angstrom": 1.769}, "Mg": {"anions_around": 4.833, "median_bond_angstrom": 2.037}}, "largest_force_left_ev_angstrom": 0.028, "structure_from_learned_potential": {"lattice_angstrom": [[11.544, 0.0, 0.0], [0.0, 11.544, 0.0], [0.0, 0.0, 11.544]], "sites_fractional": [["O", 0.3129, 0.0329, 0.3359], ["Ge", 0.1773, 0.1036, 0.3194], ["Mg", 0.3024, 0.907, 0.6756], ["Ge", 0.2244, 0.192, 0.5912], ["Mg", 0.8762, 0.9069, 0.6298], ["O", 0.7005, 0.258, 0.333], ["O", 0.7311, 0.5241, 0.7064], ["O", 0.3024, 0.858, 0.9398], ["O", 0.939, 0.3126, 0.4458], ["Mg", 0.6778, 0.9707, 0.4164], ["O", 0.7455, 0.2586, 0.0906], ["Mg", 0.3056, 0.2929, 0.1817], ["O", 0.2832, 0.4088, 0.056], ["O", 0.1504, 0.23, 0.2382], ["Mg", 0.0067, 0.3427, 0.6072], ["Ge", 0.3665, 0.8756, 0.0752], ["O", 0.4245, 0.9901, 0.7883], ["Ge", 0.318, 0.5591, 0.0603], ["O", 0.9605, 0.1717, 0.1043], ["Mg", 0.9866, 0.4349, 0.8415], ["O", 0.2759, 0.8218, 0.181], ["O", 0.2066, 0.2182, 0.4406], ["O", 0.3969, 0.0224, 0.1061], ["O", 0.5753, 0.7031, 0.6052], ["O", 0.1248, 0.34, 0.8617], ["O", 0.9456, 0.9002, 0.2148], ["Mg", 0.9852, 0.1629, 0.7857], ["O", 0.184, 0.6165, 0.113], ["Mg", 0.6509, 0.753, 0.9729], ["O", 0.2325, 0.1995, 0.0376], ["O", 0.6401, 0.0421, 0.2053], ["O", 0.1436, 0.0177, 0.1722], ["Mg", 0.0999, 0.8451, 0.1504], ["O", 0.1553, 0.4388, 0.5085], ["O", 0.6613, 0.699, 0.1536], ["O", 0.5632, 0.217, 0.7277], ["O", 0.4702, 0.22, 0.2225], ["O", 0.7358, 0.8436, 0.3165], ["Ge", 0.9301, 0.7196, 0.9721], ["Mg", 0.4439, 0.341, 0.7306], ["O", 0.3763, 0.2765, 0.8685], ["O", 0.6097, 0.8279, 0.8126], ["Mg", 0.3328, 0.3785, 0.4832], ["Ge", 0.1539, 0.5992, 0.26], ["Ge", 0.8754, 0.255, 0.0041], ["Mg", 0.3271, 0.7927, 0.3435], ["Ge", 0.9964, 0.723, 0.4321], ["Ge", 0.667, 0.8031, 0.6685], ["Mg", 0.8752, 0.6095, 0.7128], ["O", 0.9428, 0.6696, 0.1153], ["O", 0.7894, 0.4926, 0.223], ["O", 0.3396, 0.61, 0.9265], ["O", 0.7074, 0.9276, 0.5865], ["Ge", 0.6214, 0.2991, 0.0039], ["O", 0.5087, 0.4962, 0.7241], ["O", 0.7373, 0.214, 0.5712], ["Mg", 0.8181, 0.7957, 0.1663], ["Ge", 0.4553, 0.8569, 0.8519], ["O", 0.0848, 0.065, 0.924], ["O", 0.3184, 0.3019, 0.631], ["O", 0.0111, 0.509, 0.6747], ["O", 0.083, 0.7321, 0.3045], ["Ge", 0.1365, 0.5573, 0.6031], ["Ge", 0.7907, 0.2953, 0.4594], ["O", 0.8141, 0.7604, 0.688], ["Ge", 0.065, 0.9294, 0.8475], ["Ge", 0.6321, 0.5062, 0.8183], ["O", 0.9263, 0.3966, 0.0031], ["O", 0.5515, 0.4523, 0.2911], ["O", 0.9476, 0.6134, 0.8686], ["O", 0.5042, 0.8371, 0.0047], ["Mg", 0.5704, 0.1712, 0.5689], ["O", 0.4366, 0.5325, 0.4806], ["Mg", 0.2483, 0.7144, 0.83], ["O", 0.3201, 0.4018, 0.3119], ["Ge", 0.4095, 0.5262, 0.3236], ["Ge", 0.9403, 0.9675, 0.348], ["O", 0.8942, 0.6138, 0.4263], ["Mg", 0.0974, 0.3473, 0.3656], ["Mg", 0.6141, 0.5437, 0.557], ["O", 0.0455, 0.8284, 0.9673], ["O", 0.3873, 0.77, 0.7462], ["Ge", 0.5216, 0.0971, 0.1385], ["O", 0.6342, 0.5878, 0.9432], ["Ge", 0.1047, 0.122, 0.0706], ["Ge", 0.7748, 0.5435, 0.3603], ["O", 0.3059, 0.0617, 0.5917], ["Ge", 0.5506, 0.3049, 0.3282], ["O", 0.2798, 0.6255, 0.3442], ["Ge", 0.249, 0.3147, 0.9347], ["O", 0.8078, 0.8054, 0.9902], ["O", 0.4876, 0.8056, 0.3112], ["O", 0.5565, 0.1579, 0.9962], ["O", 0.0686, 0.0324, 0.3972], ["Mg", 0.7728, 0.1439, 0.2226], ["O", 0.526, 0.0402, 0.4677], ["O", 0.9597, 0.9848, 0.7534], ["Mg", 0.6019, 0.5379, 0.1231], ["O", 0.6731, 0.3607, 0.8725], ["O", 0.839, 0.1708, 0.8876], ["O", 0.3375, 0.8602, 0.5033], ["O", 0.091, 0.1936, 0.6533], ["Mg", 0.4726, 0.1361, 0.8443], ["O", 0.0602, 0.4829, 0.2659], ["O", 0.5351, 0.3956, 0.0675], ["Ge", 0.6211, 0.7497, 0.2926], ["O", 0.0925, 0.6926, 0.5417], ["O", 0.937, 0.8603, 0.465], ["Ge", 0.3822, 0.9999, 0.4678], ["O", 0.2515, 0.597, 0.6883], ["O", 0.4258, 0.5834, 0.1704], ["O", 0.9076, 0.315, 0.7377], ["Mg", 0.4164, 0.6356, 0.6451], ["O", 0.1621, 0.8564, 0.7598], ["Mg", 0.9367, 0.5005, 0.1404], ["Mg", 0.7467, 0.2566, 0.7475], ["O", 0.8255, 0.0621, 0.3651], ["O", 0.7365, 0.4423, 0.4714], ["O", 0.4924, 0.2868, 0.4643], ["O", 0.6544, 0.6323, 0.3902]]}, "structure_after_r2scan": {"lattice_angstrom": [[11.417, -0.06, -0.173], [-0.06, 11.902, -0.145], [-0.173, -0.145, 11.325]], "sites_fractional": [["O", 0.3174, 0.0495, 0.3339], ["Ge", 0.1766, 0.1086, 0.3187], ["Mg", 0.2964, 0.9046, 0.6695], ["Ge", 0.2246, 0.1881, 0.5935], ["Mg", 0.8709, 0.8934, 0.6262], ["O", 0.7017, 0.2614, 0.3328], ["O", 0.7324, 0.5121, 0.7083], ["O", 0.2994, 0.8607, 0.9362], ["O", 0.9413, 0.3151, 0.4458], ["Mg", 0.6674, 0.9654, 0.4067], ["O", 0.7476, 0.2587, 0.0948], ["Mg", 0.3011, 0.2978, 0.177], ["O", 0.2933, 0.4158, 0.0533], ["O", 0.1473, 0.2292, 0.2339], ["Mg", 0.0152, 0.3368, 0.6149], ["Ge", 0.3678, 0.8804, 0.0738], ["O", 0.4259, 0.9867, 0.786], ["Ge", 0.3243, 0.5631, 0.0615], ["O", 0.9565, 0.1674, 0.1028], ["Mg", 0.9875, 0.4345, 0.8434], ["O", 0.2808, 0.8262, 0.1814], ["O", 0.2016, 0.2207, 0.4423], ["O", 0.393, 0.0265, 0.0974], ["O", 0.5724, 0.687, 0.6116], ["O", 0.1453, 0.3775, 0.8422], ["O", 0.9507, 0.8974, 0.2162], ["Mg", 0.9752, 0.1499, 0.7803], ["O", 0.1872, 0.6139, 0.1112], ["Mg", 0.6475, 0.7495, 0.9733], ["O", 0.2195, 0.2162, 0.0287], ["O", 0.6351, 0.0473, 0.2133], ["O", 0.1464, 0.0238, 0.1682], ["Mg", 0.1054, 0.8551, 0.1513], ["O", 0.1581, 0.4358, 0.513], ["O", 0.6584, 0.7013, 0.1496], ["O", 0.5658, 0.2126, 0.7311], ["O", 0.4664, 0.224, 0.2181], ["O", 0.7424, 0.8411, 0.3161], ["Ge", 0.9311, 0.7179, 0.9711], ["Mg", 0.4497, 0.3339, 0.736], ["O", 0.3802, 0.2714, 0.8722], ["O", 0.609, 0.8236, 0.8125], ["Mg", 0.3311, 0.3741, 0.4868], ["Ge", 0.1546, 0.601, 0.2594], ["Ge", 0.8733, 0.2523, 0.0035], ["Mg", 0.3372, 0.7861, 0.3425], ["Ge", 0.9986, 0.7249, 0.429], ["Ge", 0.6634, 0.7933, 0.6668], ["Mg", 0.8734, 0.6046, 0.7095], ["O", 0.943, 0.6671, 0.1154], ["O", 0.778, 0.4974, 0.2122], ["O", 0.35, 0.6243, 0.933], ["O", 0.7003, 0.9098, 0.5799], ["Ge", 0.6201, 0.2992, 0.0084], ["O", 0.507, 0.4878, 0.7308], ["O", 0.7362, 0.2315, 0.5725], ["Mg", 0.8226, 0.7915, 0.167], ["Ge", 0.4558, 0.8583, 0.8488], ["O", 0.0825, 0.0631, 0.922], ["O", 0.3207, 0.2962, 0.6337], ["O", 0.0035, 0.503, 0.6699], ["O", 0.0907, 0.7331, 0.3056], ["Ge", 0.1316, 0.5526, 0.6061], ["Ge", 0.7919, 0.3078, 0.461], ["O", 0.8122, 0.7513, 0.6873], ["Ge", 0.0615, 0.9279, 0.8469], ["Ge", 0.636, 0.5, 0.8231], ["O", 0.9328, 0.3879, 0.0049], ["O", 0.5505, 0.4471, 0.2989], ["O", 0.949, 0.6099, 0.869], ["O", 0.5061, 0.8432, 0.0065], ["Mg", 0.5723, 0.1754, 0.5672], ["O", 0.4357, 0.5236, 0.4891], ["Mg", 0.2463, 0.7191, 0.8323], ["O", 0.3142, 0.4018, 0.3127], ["Ge", 0.4097, 0.5203, 0.3292], ["Ge", 0.9415, 0.9657, 0.3517], ["O", 0.8877, 0.6262, 0.408], ["Mg", 0.0979, 0.352, 0.3632], ["Mg", 0.6088, 0.5333, 0.5609], ["O", 0.0455, 0.8279, 0.9664], ["O", 0.3825, 0.7711, 0.7412], ["Ge", 0.5178, 0.1008, 0.139], ["O", 0.6411, 0.5861, 0.9465], ["Ge", 0.1036, 0.1274, 0.0703], ["Ge", 0.7655, 0.5484, 0.3537], ["O", 0.3039, 0.0613, 0.5923], ["Ge", 0.5496, 0.3046, 0.3292], ["O", 0.2851, 0.6241, 0.3469], ["Ge", 0.2532, 0.3253, 0.9272], ["O", 0.8082, 0.8005, 0.9884], ["O", 0.4983, 0.8251, 0.3183], ["O", 0.557, 0.16, 0.9985], ["O", 0.0725, 0.0342, 0.3973], ["Mg", 0.7751, 0.1426, 0.2272], ["O", 0.5272, 0.0434, 0.4716], ["O", 0.9511, 0.9789, 0.7516], ["Mg", 0.6103, 0.5376, 0.1239], ["O", 0.6759, 0.3603, 0.8782], ["O", 0.8307, 0.1678, 0.8846], ["O", 0.3343, 0.8682, 0.4954], ["O", 0.0926, 0.1877, 0.6593], ["Mg", 0.472, 0.1318, 0.8425], ["O", 0.0593, 0.4874, 0.2664], ["O", 0.5375, 0.3981, 0.069], ["Ge", 0.6218, 0.7528, 0.2901], ["O", 0.0859, 0.6836, 0.5457], ["O", 0.9469, 0.8603, 0.4675], ["Ge", 0.3815, 0.0041, 0.4662], ["O", 0.2465, 0.5973, 0.6963], ["O", 0.4326, 0.5828, 0.1799], ["O", 0.9143, 0.3077, 0.7443], ["Mg", 0.4143, 0.6255, 0.6584], ["O", 0.1552, 0.8567, 0.7546], ["Mg", 0.9322, 0.5027, 0.1372], ["Mg", 0.7473, 0.2596, 0.7506], ["O", 0.825, 0.0558, 0.3688], ["O", 0.7409, 0.4519, 0.4689], ["O", 0.4922, 0.2865, 0.4662], ["O", 0.6436, 0.6335, 0.3825]]}, "run_times": ["r²SCAN and HSE06 on the channel's crystal in our DFT code (4 atoms): 11 s on 16 vCPUs (Intel Xeon).", "melt, quench and vibrations of the glass with PET-MAD, 6 runs (120 atoms): 2,277 to 2,876 s each on 4 vCPUs (AMD EPYC).", "r²SCAN relaxation of the glass in our DFT code, 6 runs (120 atoms): 166 to 656 s each on 16 vCPUs (AMD EPYC, Intel Xeon).", "levels of the glass in our DFT code, once with HSE06 and twice with dielectric-dependent PBE0, 6 runs (120 atoms): 335 to 704 s each on 16 vCPUs (AMD EPYC).", "melt and quench of the insulator on the channel with PET-MAD, 10 runs (302 atoms): 1,591 to 2,232 s each on 16 vCPUs (AMD EPYC).", "r²SCAN relaxation of the stack in our DFT code, 10 runs (392 atoms): 380 to 859 s each on 16 vCPUs (AMD EPYC, Intel Xeon)."]}